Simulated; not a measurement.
{"property": "core-level binding energies and their shifts (XPS)", "surface": "bare Ru(0001)", "species": "SiHMe3 (trimethylsilane), adsorbed whole. 1 of its H is bonded to 1 Ru of the surface.", "structure_from": "r²SCAN+rVV10 in our DFT code relaxed it, after a search with a learned potential. It's the lowest structure found in which the adsorbate stays whole, but the search also met a lower product of a reaction. In that functional it lies at -0.57 eV from the clean slab and the free adsorbate.", "series": ["Core levels after adsorption of trimethylsilyl compounds, Me3SiX, on bare Ru(0001), changing the group X", "Core levels after adsorption of the methylsilanes on bare Ru(0001), changing the number of methyl groups", "Core levels after adsorption of SiHMe3 on the close-packed faces of bare metals, changing the metal", "Core levels after adsorption of SiHMe3 on the metals, nitrides and oxides that meet in selective deposition, changing the surface", "Core levels after adsorption of SiHMe3 on Ru(0001), changing how the surface is ended"], "slab": "The slab was cut from the bulk crystal, with 4 atomic layers. The lowest 2 are held at the bulk's places. Here its cell has 64 Ru, Si, 10 H and 3 C in all, on 1.01 nm², which makes 0.99 of the added species per nm².", "definition": "A binding energy is the energy that takes one electron out of that atom's core shell, with the other electrons relaxed and the nuclei held, as in the main line of an X-ray photoelectron spectrum (XPS). It counts from the Fermi level. For a shift from a gas, the clean face's work function is added. A shift is this line less the other, so that a positive one is a higher binding energy. Its initial-state part is the change in the depth of the shell's Kohn–Sham level without a hole, and its final-state part is the rest, which is negative where the hole is better screened. Satellites, multiplets and vibrations are left out.", "method": "Plane-wave PAW DFT in VASP 6.6.1, in r²SCAN, RPBE and PBEsol, all on that one structure, with a cutoff of 450 eV, real-space projectors, Gaussian smearing of 0.15 eV, a shifted 3×3 mesh, and the Coulomb kernel cut off across the vacuum. The PAW files are Ru, Si_GW, H and C. Each energy is the difference of two self-consistent total energies, with and without the hole (ΔSCF). The hole is spherical and has no spin, and the rest of the core is frozen. The runs have no spin. The electron goes to the Fermi level. Our own classical correction, for a charge and its mirror image with the calculated dipole, takes out the repulsion of the hole's periodic images. Charges are Bader's, from critic2, and count the hole's own. They're only a rough guide to a shift, since a hole makes its atom's basin swell, and the border between two atoms of one element moves easily. So a species' gain of Bader electrons overstates what the hole draws from the slab, most of all where its atom is bonded to the surface. A bond here is a distance within about 0.4 Å of the sum of two covalent radii.", "scale": "The calculation gives only differences, so each functional is made to match one measured line of each element, which no shift depends on: Si 2p3/2 at 107.1 eV in SiH4 gas (our estimate from the 107.3 eV that Ozaki et al., 2016 give for Si 2p, which we take for the doublet's centre); C 1s at 290.84 eV in CH4 gas (as given by Wang and Chong, 2025); Ru 3d5/2 at 280 eV from the Fermi level in ruthenium (as given by the X-Ray Data Booklet).", "known_errors": "Our lab check was on faces of metals, clean and with atoms or small molecules. r²SCAN missed 19 measured shifts of the substrate's own top atoms by 0.07 eV on average, or 20% of their mean size (RPBE by 0.06 eV and PBEsol by 0.06 eV), and by 0.1 at most, and had the right sign in 15 of the 15 of 0.2 eV or more. It missed 34 binding energies by 0.20 eV on average, or 0.05% (RPBE by 0.26 eV and PBEsol by 0.27 eV), and by 0.7 at most. In a change of those from one species or surface to another it missed by 0.29 eV, or 23% of the changes' mean size. That met our own marks. It had no case like this one, with such a species on this sort of substrate, so these values' errors may be larger. On the molecules by which we chose the PAW files, r²SCAN's shifts differed on average from those of all-electron PySCF, whose whole core relaxes, by 0.18 eV for Si (7%; 6 molecules; 0.11 eV in the final-state part alone), 0.05 eV for C (1%; 10 molecules; 0.03 eV in the final-state part alone) and 0.34 eV for Ru (5%; 3 molecules; 0.07 eV in the final-state part alone). In tests on Al, Cu or Ru, a line moved by 0.02 eV on average and 0.07 at most with the holes twice as far apart, at the same coverage (6 holes, in PBEsol); by 0.01 eV on average and 0.02 at most with a finer k-mesh (6 holes, in PBEsol); by 0.04 eV on average and 0.14 at most with a cutoff of 600 eV and exact projectors (6 holes, in r²SCAN). At the top of a tall species the holes' distance moved one by 0.11 eV. No thicker slab of a metal was tested. No shift of a surface species from a free molecule was checked against measurements, and such a one also has the error of the face's vacuum level. The lines are for this coverage, and include the field of the species in the other cells. In three PBEsol tests outside metals, a quarter of the coverage moved a line by 0.14 to 0.37 eV, or 14 to 27% of the species' change to the vacuum level. A line also depends on its structure: bonds 0.02 Å shorter moved one molecule's Hf 4f by 0.22 eV.", "substrate": {"about": "Its own lines are of a hole in a supercell of 96 atoms of the bulk crystal, at the slab's calculated lattice. The scales' crystals have lattices of their own, so even a pure metal's line can differ a little from the one that sets its scale.", "binding_energy_eV": {"Ru 3d5/2": {"r²SCAN": 279.99, "RPBE": 280.0, "PBEsol": 279.99}}, "clean_face's_work_function_eV": {"r²SCAN": 5.05, "RPBE": 4.87, "PBEsol": 5.17}, "work_function_with_the_species_in_r²SCAN_eV": 4.55}, "lines": [{"line": "Si 2p3/2", "atom": "Si1", "which_is": "Si in SiHMe3, bonded to H and 3 C", "atoms_like_it_with_itself": 1, "bond_lengths_ang": {"H": [1.49], "C": [1.86, 1.87, 1.89]}, "height_over_the_clean_face's_outermost_heavy_atom_ang": 4.0, "binding_energy_eV": {"r²SCAN": 100.15, "RPBE": 100.16, "PBEsol": 100.02}, "shifts": [{"from": "free SiHMe3's Si bonded to H and 3 C", "eV": {"r²SCAN": -0.77, "RPBE": -0.9, "PBEsol": -0.8}, "initial-state_part_in_r²SCAN_eV": 0.98, "final-state_part_in_r²SCAN_eV": -1.75}], "in_r²SCAN": {"bader_charge_without_and_with_the_hole_e": [2.74, 1.74], "species'_gain_of_bader_electrons_with_the_hole": 0.32, "correction_for_the_hole's_images_already_included_eV": -0.2}}, {"line": "C 1s", "atom": "C2", "which_is": "C in SiHMe3, bonded to 3 H and Si", "atoms_like_it_with_itself": 2, "bond_lengths_ang": {"H": [1.09, 1.09, 1.1], "Si": [1.86]}, "height_over_the_clean_face's_outermost_heavy_atom_ang": 4.1, "binding_energy_eV": {"r²SCAN": 283.94, "RPBE": 284.0, "PBEsol": 283.85}, "shifts": [{"from": "free SiHMe3's C bonded to 3 H and Si", "eV": {"r²SCAN": -0.94, "RPBE": -1.04, "PBEsol": -0.96}, "initial-state_part_in_r²SCAN_eV": 0.73, "final-state_part_in_r²SCAN_eV": -1.67}], "in_r²SCAN": {"bader_charge_without_and_with_the_hole_e": [-0.74, -1.41], "species'_gain_of_bader_electrons_with_the_hole": 0.29, "range_of_the_like_atoms'_initial-state_shifts_from_this_one_eV": [0.0, 0.09], "correction_for_the_hole's_images_already_included_eV": -0.23}}, {"line": "C 1s", "atom": "C3", "which_is": "C in SiHMe3, bonded to 3 H and Si", "atoms_like_it_with_itself": 1, "bond_lengths_ang": {"H": [1.09, 1.09, 1.13], "Si": [1.89]}, "height_over_the_clean_face's_outermost_heavy_atom_ang": 2.8, "binding_energy_eV": {"r²SCAN": 283.5, "RPBE": 283.52, "PBEsol": 283.44}, "shifts": [{"from": "free SiHMe3's C bonded to 3 H and Si", "eV": {"r²SCAN": -1.38, "RPBE": -1.52, "PBEsol": -1.37}, "initial-state_part_in_r²SCAN_eV": 1.42, "final-state_part_in_r²SCAN_eV": -2.8}], "in_r²SCAN": {"bader_charge_without_and_with_the_hole_e": [-0.75, -1.47], "species'_gain_of_bader_electrons_with_the_hole": 0.37, "correction_for_the_hole's_images_already_included_eV": -0.06}}, {"line": "Ru 3d5/2", "atom": "Ru4", "which_is": "surface Ru bonded to H and 9 Ru", "atoms_like_it_with_itself": 1, "bond_lengths_ang": {"H": [2.02], "Ru": "2.60 to 2.73"}, "height_over_the_clean_face's_outermost_heavy_atom_ang": 0.0, "binding_energy_eV": {"r²SCAN": 279.68, "RPBE": 279.68, "PBEsol": 279.72}, "shifts": [{"from": "the substrate's own line", "eV": {"r²SCAN": -0.31, "RPBE": -0.31, "PBEsol": -0.27}, "initial-state_part_in_r²SCAN_eV": -0.26, "final-state_part_in_r²SCAN_eV": -0.05}], "in_r²SCAN": {"bader_charge_without_and_with_the_hole_e": [0.0, -0.26], "correction_for_the_hole's_images_already_included_eV": 0.0}}], "agreement_of_the_functionals": {"shifts_whose_sign_they_agree_on": 4, "shifts_whose_sign_they_disagree_on": 0, "their_mean_span": "0.10 eV, or 12% of the shifts' mean size"}, "clean_face's_top_atoms'_binding_energies_in_r²SCAN_eV": ["Ru bonded to 9 Ru, 0.0 Å deep: 279.65", "Ru bonded to 12 Ru, 2.0 Å deep: 280.16"], "structure": {"about": "In Å, with z along the outward normal. The atoms with lines are numbered, and the rest of the species and the slab's nearest atoms follow.", "cell_ang": [[10.788, 0.0, 0.0], [-5.394, 9.343, 0.0], [0.0, 0.0, 22.0]], "atoms": ["Si1 0.00 0.00 0.00", "C2 -0.09 -1.86 0.04", "C3 1.33 0.51 -1.24", "Ru4 1.25 0.48 -4.02", "H 0.38 0.54 1.33", "H 0.87 -2.31 0.31", "H -0.37 -2.25 -0.94", "H -0.84 -2.21 0.76", "H 2.35 0.27 -0.94", "H 1.26 1.57 -1.50", "H 1.08 -0.16 -2.11", "C -1.63 0.73 -0.55", "H -1.57 1.82 -0.67", "H -1.93 0.30 -1.51", "H -2.43 0.51 0.15", "Ru -1.47 0.48 -4.05", "Ru 1.25 -1.08 -6.10", "Ru -0.10 1.26 -6.10", "Ru 2.60 1.26 -6.10", "Ru 3.97 0.48 -4.06", "Ru 2.61 2.83 -4.06", "Ru 2.61 -1.88 -4.06", "Ru -0.11 2.84 -4.06", "Ru -0.11 -1.89 -4.06", "Ru 6.63 0.47 -4.06", "Ru -2.80 -1.86 -4.06"]}, "run_times": ["the ground state of a slab in VASP, in PBEsol and then RPBE and then r²SCAN (78 atoms): 1,271 s on 16 vCPUs (Intel Xeon).", "a core hole of a slab in VASP, in PBEsol and then RPBE and then r²SCAN, 4 runs (78 atoms): 1,222 to 2,464 s each on 16 vCPUs (AMD EPYC, Intel Xeon)."]}